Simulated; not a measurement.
{"formula": "Y2MnSn2", "space_group": "C2/m", "property": "orbital make-up of the electronic states", "method": {"name": "r²SCAN, with Löwdin's projections of the states", "program": "our DFT code", "known_error": "In our tests on 61 crystals, our DFT code and VASP agreed within 0.05 eV on a centre and 1 point on a share nine times in ten, but another choice of orbitals often changes a share by 10 to 60% of itself, and typically moves a centre by 0.1 eV, or by 0.3 for an early metal's d and 0.7 for a metal's p."}, "notes": ["Our DFT code projects the states on free atoms' orbitals, made orthogonal by Löwdin's method, and our own script averages over energy, so counts and shares are approximate.", "A shell's centre is the mean energy of the middle 80% of its filled states, over all its element's atoms, and its marks are the means around their 10% and 90% points. Its count includes its share of the bonds, so a formally empty shell has one too.", "Energies are from the Fermi level, and states are counted down to −12 eV, or −17 for Y 4d, Sn 5s and Sn 5p. A shell may have gaps between its marks, so its centre is a mean and needn't be a level. Weight in a distant band can pull a mark far out, and the centre too.", "Densities of states are of both spins, and are converged to about 5%, except beside narrow peaks and in dips. Those at the Fermi level are averaged over about 0.1 eV, so beside a steep edge they take in its tail.", "The rest of the states lies in shells that aren't named, such as most elements' outer s, or in no orbital, as between the atoms. Most metals' empty p shells aren't projected on, so their neighbours' counts and shares take in part of that weight.", "The d shell of Y is wide enough to take in part of the neighbours' states, so its weight in the filled states and at the Fermi level can be too high.", "These states are calculated without spin–orbit coupling, which would split Sn 5p.", "The remaining notes are on the crystal's structure and ground state.", "r²SCAN can give a metal moments that are too large, or that the real one lacks, and can choose the wrong order."], "structure": {"cell": {"a": 11.392, "b": 4.541, "c": 10.831, "beta": 116.95}, "sites": [["Y", "4i", 0.0026, 0, 0.1717], ["Y", "4i", 0.1834, 0, 0.6083], ["Mn", "4i", 0.2844, 0, 0.15], ["Sn", "4i", 0.3517, 0, 0.9302], ["Sn", "4i", 0.4706, 0, 0.6175]], "relaxed_in": "r²SCAN", "starting_structure": "a calculated one from the Alexandria database"}, "values": {"filled_shells": {"Y 4d": {"electrons_per_atom": 2.1, "centre_eV": -2.03, "lower_mark_eV": -6.2, "upper_mark_eV": -0.5}, "Mn 3d": {"electrons_per_atom": 5.5, "centre_eV": -3.36, "lower_mark_eV": -4.2, "upper_mark_eV": -1.4}, "Sn 5s": {"electrons_per_atom": 1.4, "centre_eV": -7.97, "lower_mark_eV": -9.3, "upper_mark_eV": -4.8}, "Sn 5p": {"electrons_per_atom": 3.2, "centre_eV": -2.72, "lower_mark_eV": -5.1, "upper_mark_eV": -1.1}}, "states_at_the_fermi_level_per_eV_per_atom": 0.3, "mean_states_per_eV_per_atom_in_ranges_from_the_fermi_level": {"−1.5 to 0 eV": 0.51, "−0.3 to 0 eV": 0.2, "0 to 0.3 eV": 0.54, "0 to 1.5 eV": 0.8}, "shares_at_the_fermi_level_percent": {"Y 4d": 61, "Sn 5p": 17, "Mn 3d": 13, "Sn 5s": 1, "the rest": 8}, "states_at_the_fermi_level_per_eV_per_atom_of_its_element": {"Y 4d": 0.46, "Mn 3d": 0.2, "Sn 5s": 0.01, "Sn 5p": 0.13}}, "ground_state": {"method": "r²SCAN", "program": "our DFT code", "energy_above_hull_meV_per_atom": 0, "magnetic_order": "antiferromagnetic"}, "notes_on_the_results": {"notes": ["Within 1.5 eV of the Fermi level the density of states, per eV and atom and averaged over about 0.1 eV, is highest (1.07) at +1.15 eV. Within 1.5 eV of the Fermi level it is lowest (0.18) at −0.15 eV."]}, "run_times": {"this_property": ["Our DFT code, r²SCAN single point with density of states (10 atoms, 9×9×9 k-mesh, 16×16×16 k-mesh for the density of states, spin-polarised): 15 min on 16 vCPUs (Intel Xeon)."]}}